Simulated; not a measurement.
{"formula": "NbB", "space_group": "Cmcm", "property": "relaxed structure and ground state", "method": {"name": "optB86b-vdW", "program": "VASP 6.6.1", "in_general": "The crystal is relaxed with density functional theory in VASP, a plane-wave PAW code, using optB86b-vdW, a nonlocal van der Waals functional, with spin. DFT starts from a learned potential's guess (PET-MAD or PET-OMat) where that lies near the starting structure, and from the starting structure too where the guess goes far. A few collinear magnetic orders are tried wherever a moment survives, and the relaxation keeps the starting symmetry unless such an order lowers it. All this is at 0 K, for perfectly ordered crystals, without zero-point energy, spin–orbit coupling or a Hubbard U. VASP gives the energies, forces and stresses, and our own optimiser moves the atoms and the cell, with the stress corrected for the finite cutoff."}, "structure": {"cell": {"a": 3.297, "b": 8.731, "c": 3.165}, "sites": [["Nb", "4c", 0, 0.1457, 0.25], ["B", "4c", 0, 0.4412, 0.25]], "relaxed_in": "optB86b-vdW", "starting_structure": "a measured one from the Crystallography Open Database", "before_relaxation": {"space_group": "Cmcm", "cell": {"a": 3.298, "b": 8.724, "c": 3.166}, "sites": [["Nb", "4c", 0, 0.146, 0.25], ["B", "4c", 0, 0.444, 0.25]]}}, "values": {"volume_Å3_per_atom": 11.39, "density_g_per_cm3": 7.56, "formation_energy_eV_per_atom": -0.81, "band_gap_eV": 0.0, "magnetic_order": "none"}, "measured": ["Measured at an unlisted temperature: a = 3.298 Å, b = 8.724 Å and c = 3.166 Å (Acta Chemica Scandinavica, 1950; COD 1511254). The relaxed volume is the same. In the measured cell, the relaxed fractional coordinates put every atom within 0.03 Å of its measured place."], "notes_on_the_results": {"notes": ["Relaxed NbB: space group Cmcm, 4 atoms in the primitive cell, 11.39 Å³ per atom, 7.56 g/cm³", "Neighbours: Nb has 7 B (4 at 2.41, 2 at 2.43 and 1 at 2.58 Å) and 10 Nb at 2.92 to 3.30 Å. B has 2 B at 1.89 Å (114° apart) and 7 Nb (4 at 2.41, 2 at 2.43 and 1 at 2.58 Å).", "Formation energy: −0.810 eV per atom, from bcc Nb (space group Im-3m) and α-rhombohedral B (space group R-3m).", "Magnetism: no moments. No lower state came from starting with parallel spins.", "Band gap (optB86b-vdW): none, so it is a metal. Its electrons could fill whole bands, but these overlap the next by at least 1.71 eV. The density of states at the Fermi level, averaged over about 0.1 eV, is 0.24 per eV per atom."]}, "run_times": {"this_calculation": ["VASP, optB86b-vdW single point, 3 runs (4 atoms, light settings): from 17 s (480 k-points) to 36 s (480 k-points, spin-polarised) on 16 vCPUs (AMD EPYC), summing to 74 s.", "The learned potential PET-OMat, finite-difference Hessian to precondition DFT's relaxation, 2 runs (4 atoms): 5 s each on 4 vCPUs (AMD EPYC).", "VASP, optB86b-vdW relaxation, 2 runs (4 atoms, 3 steps): 66 s (400 k-points) and 2.8 min (2,304 k-points) on 16 vCPUs (AMD EPYC).", "VASP, optB86b-vdW single point with band energies (4 atoms, 972 k-points, bands at 375 k-points): 58 s on 16 vCPUs (Intel Xeon).", "Together these used 99 vCPU-minutes."]}}